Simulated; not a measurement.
{"formula": "Mg2ZnO3", "space_group": "Cmc2_1", "property": "refractive index and optical absorption", "method": {"name": "r²SCAN by independent particles, moved to HSE06's gap, without excitons, local fields, phonons or spin–orbit coupling", "program": "dft", "known_error": "In our tests on 54 crystals with direct gaps over 1.2 eV, it missed the refractive index measured below the gap by 3% on average, while Abbe numbers were about a quarter too high, and absorption near the edge was often only half the measured."}, "notes": ["The remaining notes are on the crystal's structure and ground state.", "The gap in r²SCAN is typically 20 to 30% too narrow, by our tests."], "caution": "The crystal's structure or ground state is in some doubt; see the notes after the results.", "structure": {"cell": {"a": 9.781, "b": 5.645, "c": 5.131}, "sites": [["Mg", "8b", 0.1663, 0.168, 0], ["Zn", "4a", 0, 0.3324, 0.4979], ["O", "4a", 0, 0.3329, 0.8865], ["O", "8b", 0.1677, 0.1648, 0.3856]], "relaxed_in": "r²SCAN", "starting_structure": "a calculated one from the Alexandria database"}, "values": {"refractive_index_at_long_wavelengths": 1.72, "electronic_permittivity": 2.96, "refractive_index_at_589_nm": 1.75, "refractive_index_at_589_nm_by_polarisation": {"along a": 1.74, "along b": 1.74, "along c": 1.76}, "birefringence_at_long_wavelengths": 0.011, "birefringence_at_589_nm": 0.013, "abbe_number": 35, "onset_of_direct_absorption_at_1_per_μm_eV": 4.34, "onset_above_band_gap_eV": 0.04, "onset_of_direct_absorption_at_10_per_μm_eV": 4.94, "direct_absorption_at_589_nm_per_μm": 0, "efficiency_of_an_ideal_solar_cell_0.5_μm_thick_by_direct_absorption_percent": 0.0}, "ground_state": {"method": "r²SCAN", "program": "dft", "energy_above_hull_meV_per_atom": 72, "magnetic_order": "none"}, "notes_on_the_results": {"notes": ["Every transition is moved up by 1.12 eV, which makes the least direct gap 4.30 eV, as in HSE06. That is also its band gap.", "The transition across r²SCAN's least direct gap, at Γ, is allowed: its Kane energy 2|p|²/m is 2.10 eV, as a mean over polarisations (0.00 along a, 0.00 along b and 6.3 along c). Another strong transition lies only 0.10 eV higher, and isn't counted.", "Some polarisation reaches 1 per μm at 4.30 eV, and at 4.42 eV all of them do, a spread of 0.12 eV. By axis, it is first reached at 4.42 eV along a, 4.38 eV along b and 4.30 eV along c.", "Up to 11 eV, the mean ε₂, smoothed, has peaks of 1.4 at 7.1 eV and 3.0 at 10.0 eV.", "The onsets share the error of HSE06's gap. In our tests on crystals other than halides to which it gave 4 to 6 eV, HSE06 missed 14 measured band gaps by 0.4 eV on average, nearly always too narrow, and 28 edges of absorption by as much, either way.", "The remaining notes are on the crystal's structure and ground state.", "Another structure of this formula, one from the Materials Project in space group P-3m1, lies 38 meV per atom below the crystal."]}, "run_times": {"this_property": ["HSE06 single point with band energies (12 atoms, 36 k-points, bands at 3 k-points): 13 s on 16 vCPUs (AMD EPYC).", "r²SCAN single point with independent-particle optics, 2 runs (12 atoms, 120 k-points): 11 s (1 k-point for the optics, 19 empty bands) and 3.0 min (33 empty bands) on 4 vCPUs (AMD EPYC).", "Together these used 16 vCPU-minutes."]}}